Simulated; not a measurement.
{"formula": "KAgHF6", "space_group": "P1", "property": "magnetic ground state among collinear orders", "method": {"name": "r²SCAN", "program": "dft", "known_error": "On insulators without a U in our tests, it told rightly whether a magnet has a net moment or is an antiferromagnet in 124 of 135, missed measured ordered moments by 0.4 μB on average, and gave an order to 9 of 22 that really have none. Its competing phases and elements may have used any of our builds. Put on one zero, their energies agreed within 0.13 meV per atom in nine of ten, but about one magnetic run in fifty ended in another state."}, "notes": ["The moments are spins alone, and a site's is that within a sphere whose radius is about 0.4 of its atom's shortest bond.", "A label such as F1 counts that element's sites, in the structure's order."], "caution": "Some of these results are doubtful; see the notes after them.", "values": {"magnetic_order": "antiferromagnetic", "kind_of_order_is_decided_in_this_method": true, "net_moment_μB_per_formula_unit": 0.0, "site_moments_μB": {"Ag": [0.41, -0.41], "F1": [0.04, -0.04], "F2": [0.05, -0.05], "F3": [0.08, -0.08], "F4": [0.18, -0.18], "F5": [0.05, -0.05], "F6": [0.03, -0.03]}, "list_of_orders": [{"order": "the ground state's order (spins opposed in all of the Ag–Ag pairs at 4.96 Å, all at 5.37 Å, half at 5.53 Å and all at 7.21 Å)", "energy_meV_per_magnetic_atom": -0.6}, {"order": "spins opposed in none of the Ag–Ag pairs at 4.96 Å, all at 5.37 Å, none at 5.53 Å and all at 7.21 Å", "energy_meV_per_magnetic_atom": -0.5}, {"order": "spins opposed in all of the Ag–Ag pairs at 4.96 Å, none at 5.37 Å, half at 5.53 Å and none at 7.21 Å", "energy_meV_per_magnetic_atom": -0.2}, {"order": "parallel spins", "energy_meV_per_magnetic_atom": 0}]}, "structure": {"cell": {"a": 4.962, "b": 5.368, "c": 5.527, "alpha": 82.79, "beta": 63.32, "gamma": 84.79}, "sites": [["K", "1a", 0, 0, 0], ["Ag", "1a", 0.4349, 0.4501, 0.3784], ["H", "1a", 0.4496, 0.4703, 0.864], ["F", "1a", 0.0235, 0.3766, 0.6048], ["F", "1a", 0.3338, 0.7755, 0.2491], ["F", "1a", 0.4376, 0.6123, 0.7216], ["F", "1a", 0.446, 0.2939, 0.0427], ["F", "1a", 0.543, 0.1281, 0.5102], ["F", "1a", 0.8521, 0.515, 0.154]], "relaxed_in": "r²SCAN", "starting_structure": "a calculated one from the Alexandria database"}, "ground_state": {"method": "r²SCAN", "program": "dft", "energy_above_hull_meV_per_atom": 46}, "notes_on_the_results": {"notes": ["By their coarse meshes of k-points, the list's energies can be several meV off.", "Spins are opposed in all of the Ag–Ag pairs at 4.96 Å and in all at 5.37 Å. The spins form alternating (110) layers, 3.5 Å apart.", "This is the lowest state found from nine collinear starts. The list's distances and energies, per Ag, are from rougher runs with fewer k-points, on the structure relaxed from parallel spins. With the full k-points, and relaxed only where that promised a gain, this state lies 0.6 meV per Ag below parallel spins. Relaxing this order promised next to no gain, so its structure is the one to which the parallel start relaxed. The list leaves out further states, from +1.3 up.", "Without a U, the gap in r²SCAN of a compound with moments on an open d shell can be several times too narrow."]}}